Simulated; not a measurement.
{"formula": "Hf2WCr3", "space_group": "R-3m", "property": "relaxed structure and formation energy", "method": {"name": "r²SCAN", "program": "dft", "known_error": "On magnetic metals in our tests, it missed measured formation enthalpies by 0.08 eV per atom and volumes by 2% on average. Its competing phases and elements may have used any of our builds. Put on one zero, their energies agreed within 0.13 meV per atom in nine of ten, but about one magnetic run in fifty ended in another state."}, "notes": ["A learned potential took the relaxation's first steps, and DFT finished it. No distortion of lower symmetry was looked for, except any that an order of spins or orbitals brings, so the crystal may be unstable against one.", "The values with spin–orbit coupling rest on a further run, with no atom moved and the spins started along c. All the others leave it out.", "The hull is built from a list of measured and predicted phases of these elements, in the same method. Most of those were relaxed by a learned potential and then loosely by DFT, which in a few left the potential's cell as it was.", "In our tests the cohesive energies of 22 transition metals missed by 0.4 eV per atom on average, and a compound carries its elements' errors in proportion.", "The states at the Fermi level are averaged over about 0.1 eV.", "Our list of phases has no other structure of this formula, so none was compared.", "r²SCAN puts the magnetic metals Cr, Fe and Co too low in energy beside many of their compounds, so one that has been made can seem unstable, most of all where that element is among its competing phases. In our tests, the formation energies of CoSb, Co₂P, Zr₂Co, HfCo₂, FeGe, FeSi and Cr₃Si lay about 0.1 to 0.2 eV per atom above measured ones, but those of Pt's alloys with Cr or Fe (CrPt₃, FePt, FePt₃ and Fe₃Pt) lay about as far below.", "r²SCAN can give a metal moments that are too large, or that the real one lacks, and can choose the wrong order."], "caution": "Some of these results are doubtful; see the notes after them.", "structure": {"cell": {"a": 5.092, "c": 12.601}, "sites": [["Hf", "6c", 0, 0, 0.3758], ["W", "3a", 0, 0, 0], ["Cr", "9d", 0.5, 0, 0.5]], "relaxed_in": "r²SCAN", "before_relaxation": {"source": "a calculated one from the Alexandria database", "space_group": "R-3m", "cell": {"a": 5.092, "c": 12.651}, "sites": [["Hf", "6c", 0, 0, 0.3762], ["W", "3a", 0, 0, 0], ["Cr", "9d", 0.5, 0, 0.5]]}}, "values": {"formation_energy_eV_per_atom": 0.043, "energy_above_hull_meV_per_atom": 85, "cohesive_energy_eV_per_atom": 5.15, "band_gap_eV": 0.0, "states_at_fermi_level_per_eV_per_atom": 0.43, "unenhanced_sommerfeld_coefficient_mJ_per_K2_per_mol_of_atoms": 1.02, "density_g_per_cm3": 12.27, "volume_Å3_per_atom": 15.72, "magnetic_order": "ferrimagnetic", "kind_of_order_is_decided_in_this_method": true, "net_moment_μB_per_formula_unit": 0.03, "formation_energy_with_spin_orbit_eV_per_atom": 0.042, "band_gap_with_spin_orbit_eV": 0.0, "states_at_fermi_level_with_spin_orbit_per_eV_per_atom": 0.45, "dimensions_of_bonding": 3, "is_polar": false, "nearest_neighbours_Å": {"Cr–Cr": 2.55, "W–Cr": 2.56, "Hf–W": 2.99}, "neighbours": {"Hf": "3 W at 2.99 Å, 9 Cr (6 at 2.99 and 3 at 3.02 Å) and 4 Hf at 3.13 Å", "W": "6 Cr at 2.56 Å and 6 Hf at 2.99 Å [icosahedron]", "Cr": "4 Cr at 2.55 Å, 2 W at 2.56 Å and 6 Hf (4 at 2.99 and 2 at 3.02 Å) [icosahedron]"}, "lowest_mixture_of_other_formulas": [{"formula": "Cr", "share_of_atoms": 0.5}, {"formula": "HfW2", "space_group": "Fd-3m", "share_of_atoms": 0.25, "formation_energy_eV_per_atom": -0.166, "structure_is_from": "the Materials Project"}, {"formula": "Hf", "share_of_atoms": 0.25}], "energy_above_that_mixture_meV_per_atom": 85}, "notes_on_the_results": {"notes": ["The formation energy is relative to hcp Hf, bcc W and antiferromagnetic bcc Cr.", "In its magnetic order, a distortion strains the crystal by up to 0.3%, which is averaged out in the structure that is given."]}, "run_times": {"relaxation_and_ground_state": ["The learned potential PET-OMat, first guess at the structure, which DFT may not use (6 atoms): 10 s on 4 vCPUs (Intel Xeon).", "r²SCAN single point, 14 runs: from 7 s (6 atoms, 7×7×7 k-mesh, light settings) to 46 s (12 atoms, 200 k-points, spin-polarised, light settings) on 4 vCPUs (AMD EPYC), summing to 4.1 min.", "r²SCAN single point, 10 runs (spin-polarised): from 23 s (12 atoms, 196 k-points, light settings) to 74 s (12 atoms, 216 k-points, light settings) on 16 vCPUs (AMD EPYC), summing to 7.2 min.", "r²SCAN relaxation, 2 runs (6 atoms, 432 k-points, 5 steps): 13 to 17 s each on 4 vCPUs (AMD EPYC).", "r²SCAN relaxation, 3 runs (12 atoms, spin-polarised): from 46 s (240 k-points, 6 steps) to 88 s (200 k-points, 9 steps) on 16 vCPUs (AMD EPYC), summing to 3.5 min.", "r²SCAN single point (6 atoms, 98 k-points, spin-polarised): 54 s on 4 vCPUs (AMD EPYC).", "r²SCAN single point with band energies (6 atoms, 945 k-points, bands at 629 k-points, spin-polarised): 37 s on 16 vCPUs (AMD EPYC).", "r²SCAN single point with density of states (6 atoms, 6×6×6 k-mesh, 12×12×12 k-mesh for the density of states, spin-polarised): 18 s on 16 vCPUs (AMD EPYC).", "r²SCAN+SOC single point with density of states (6 atoms, 6×6×6 k-mesh, 12×12×12 k-mesh for the density of states): 51 s on 16 vCPUs (AMD EPYC).", "Together these used 3.7 vCPU-hours."]}}